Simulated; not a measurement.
{"formula": "Sr3ZnCoO6", "space_group": "C2/c", "property": "lattice thermal conductivity", "of": {"temperature_K": 300}, "method": {"name": "the phonons' Boltzmann equation with three-phonon, four-phonon and isotope scattering but none by spins, and wave-like tunnelling between branches, on forces from r²SCAN+U", "program": "The DFT code, phono3py 4.13 and FourPhonon 1.3, with our own scripts for the force constants", "known_error": "In our test of r²SCAN near 300 K on 44 crystals that are bonded in three dimensions, it lay typically 13% above single crystals' measured values and 50% above polycrystals', and one in ten was off by a factor of 2. None of those was a metal or a magnet, or held hydrogen."}, "notes": ["Those differ slightly, which adds to the error of any difference between the runs, and can by itself fail a check.", "The conductivity is a mean over directions, for the perfect lattice as it is at 0 K, whether or not that survives to this temperature.", "The force constants were fitted to the forces in 70 randomly displaced supercells, with Born charges found by perturbation theory with PBEsol+U, on the crystal as relaxed in that, with a U of 3.32 eV on Co.", "The forces are those of the antiferromagnetic state that was calculated, at 0 K. Heat that the spins carry is left out, and so is their scattering of phonons. That scattering would lower the lattice's part, above all where the spins are disordered. In our test at 300 K, MnF₂, MnO and MnTe, and NiO and Fe₂O₃ with a U, came out at 0.7 to 1.4 times their measured conductivities, but Cr₂O₃ at 3.4 times.", "The strongest bonds set the cubic forces' share, which says little of a loosely held atom.", "The carriers' medians are weighted by the heat that each mode carries, and that of the free path needn't be the product of the other two. These medians follow whichever modes still carry the heat, so more scattering can raise them.", "Branches are counted from the lowest at each wavevector.", "The phonons' mesh has 250 wavevectors, and a listed mode's share of the heat is that of all its equivalent wavevectors together. The modes nearest Γ also stand for the longer waves that the mesh misses, so their shares, and those of the lowest frequencies, depend on the mesh.", "Tunnelling between branches is in the conductivity, and is left out of the shares of the heat and of the medians.", "The grains' walls are taken to scatter every phonon. The values by axis within one grain have the bulk crystal's tunnelling.", "An element's sites are numbered in the order in which the structure lists them.", "The heat capacity and the diffusivity too are the vibrations' alone.", "Wavevectors q are in the reciprocal axes of the conventional cell.", "The remaining notes are on the crystal's structure and ground state.", "The crystal's structure is within 0.1 Å of space group R-3c.", "In our tests on oxides, the gap in r²SCAN with a U missed measured ones by 0.5 eV on average, and was about as often too wide as too narrow.", "r²SCAN+U can choose the wrong magnetic order, or give one to a crystal that really has none.", "With a U, an order of the d orbitals can distort a crystal far more than it really does."], "caution": "The crystal's structure or ground state is in some doubt; see the notes after the results.", "values": {"conductivity_W_per_m_K": 3.8, "conductivity_by_axis_W_per_m_K": {"a": 4.2, "b": 3.4, "c": 3.8}, "principal_conductivities_W_per_m_K": [3.4, 3.5, 4.6], "isotopically_pure_conductivity_W_per_m_K": 3.8, "conductivity_in_100_nm_grains_W_per_m_K": 3.0, "conductivity_by_axis_within_one_100_nm_grain_W_per_m_K": {"a": 3.4, "b": 2.5, "c": 3.0}, "frequency_below_which_heat_is_carried_in_100_nm_grains_cm-1": {"50%": 75, "90%": 223}, "percent_of_heat_by_the_lowest_three_branches_in_100_nm_grains": 71, "lattice_thermal_diffusivity_mm2_per_s": 1.4, "isochoric_heat_capacity_MJ_per_m3_K": 2.65, "heat_carriers": {"median_free_path_nm": 22, "median_speed_km_per_s": 3.4, "median_lifetime_ps": 6.0, "percent_of_heat_capacity_that_carries_half_the_heat": 0.66}, "frequency_below_which_heat_is_carried_cm-1": {"50%": 64, "90%": 177}, "percent_of_heat_by_frequency_cm-1": {"0 to 50": 36, "50 to 100": 44, "100 to 150": 7, "150 to 200": 5, "200 to 250": 3, "250 to 300": 1, "over 300": 5}, "percent_of_heat_by_branch": {"1": 19, "2": 34, "3": 26, "4": 2, "5": 1, "6": 1, "7 to 66": 18}, "modes_that_carry_the_most_heat": [{"branch": 3, "at": "q = (0, 1/5, 0)", "equivalent_wavevectors": 2, "frequency_cm-1": 43, "speed_km_per_s": 6.1, "lifetime_ps": 27, "percent_of_heat": 5.1}, {"branch": 2, "at": "q = (1/5, 1/5, 0)", "equivalent_wavevectors": 4, "frequency_cm-1": 40, "speed_km_per_s": 4.0, "lifetime_ps": 21, "percent_of_heat": 3.4}, {"branch": 2, "at": "q = (1/5, 0, 0)", "equivalent_wavevectors": 2, "frequency_cm-1": 29, "speed_km_per_s": 4.8, "lifetime_ps": 26, "percent_of_heat": 3.3}, {"branch": 3, "at": "q = (1/5, 0, 0)", "equivalent_wavevectors": 2, "frequency_cm-1": 45, "speed_km_per_s": 6.4, "lifetime_ps": 14, "percent_of_heat": 3.1}, {"branch": 2, "at": "q = (0, 0, 1/5)", "equivalent_wavevectors": 2, "frequency_cm-1": 38, "speed_km_per_s": 4.2, "lifetime_ps": 20, "percent_of_heat": 2.9}, {"branch": 2, "at": "q = (0, 1/5, 0)", "equivalent_wavevectors": 2, "frequency_cm-1": 25, "speed_km_per_s": 3.5, "lifetime_ps": 36, "percent_of_heat": 2.4}, {"branch": 2, "at": "q = (0, 1/5, 1/5)", "equivalent_wavevectors": 4, "frequency_cm-1": 43, "speed_km_per_s": 4.2, "lifetime_ps": 11, "percent_of_heat": 2.3}, {"branch": 3, "at": "q = (0, 1/5, 1/5)", "equivalent_wavevectors": 4, "frequency_cm-1": 69, "speed_km_per_s": 5.4, "lifetime_ps": 6.0, "percent_of_heat": 2.2}], "heat_capacity_weighted_anharmonic_linewidth_percent_of_frequency": 3.1, "cubic_forces_at_classical_thermal_displacements_percent_of_harmonic": 14, "four_phonon_percent_of_heat_carrying_phonons_scattering": 7, "tunnelling_percent_of_conductivity": 14}, "structure": {"cell": {"a": 9.02, "b": 9.495, "c": 6.632, "beta": 93.65}, "sites": [["Sr", "4e", 0, 0.1143, 0.25], ["Sr", "8f", 0.1827, 0.4318, 0.3858], ["Zn", "4e", 0, 0.7476, 0.25], ["Co", "4c", 0.25, 0.25, 0], ["O", "8f", 0.0702, 0.3441, 0.0441], ["O", "8f", 0.1321, 0.0929, 0.9143], ["O", "8f", 0.2231, 0.3151, 0.7237]], "relaxed_in": "r²SCAN+U (U = 2.3 eV on Co)", "starting_structure": "a measured one from the Crystallography Open Database"}, "ground_state": {"method": "r²SCAN+U", "program": "dft", "energy_above_hull_meV_per_atom": 0, "magnetic_order": "antiferromagnetic", "kind_of_order_is_decided_in_this_method": false}, "notes_on_the_results": {"notes": ["The direction of the lowest principal value lies along b.", "The conductivity would be 6% higher without four-phonon scattering, and unchanged in the relaxation-time approximation.", "Our own correction for the longest sound waves, which phono3py's mesh samples poorly, gives 14% of the conductivity.", "Tunnelling isn't calculated again for the mean values without four-phonon scattering, with one isotope of each element and in grains, but is held at 0.53 W/(m K).", "By the fitted force constants, the lowest optical mode at Γ is 109 cm⁻¹, moving the atoms mostly along b, with 72% of its kinetic energy on Zn and 26% on Sr (20% on Sr2); and the lowest mode of the waves that double the cell, at q = (1/2, 1/2, 1/2), is 66 cm⁻¹, with 73% of its kinetic energy on Sr (50% on Sr2 and 23% on Sr1) and 26% on O (11% on O1).", "A separate calculation of its harmonic spectrum, by frozen waves, found no imaginary mode at its own wavevectors.", "The remaining notes are on the crystal's structure and ground state.", "The crystal's relaxation began in space group R-3c with 22 atoms in the primitive cell, and didn't keep that symmetry.", "The magnetic order is undecided, since the lowest states are too close to rank with confidence."]}, "run_times": {"this_property": ["Drawing of randomly displaced supercells: 3 s on 4 vCPUs (AMD EPYC).", "r²SCAN+U single point, 71 runs (spin-polarised): from 56 s (66 atoms, 2×2×2 k-mesh) to 24 min (110 atoms, 9 k-points) on 16 vCPUs, summing to 5.7 h.", "r²SCAN+U single point, with its SCF unconverged, 3 runs (110 atoms, 2×2×2 k-mesh, spin-polarised): 20 to 25 min each on 16 vCPUs (AMD EPYC), summing to 70 min.", "r²SCAN+U single point, 3 runs (110 atoms, 2×2×2 k-mesh, spin-polarised): 63 to 76 min each on 32 vCPUs (Intel Xeon), summing to 3.6 h.", "PBEsol+U single point, 4 runs (22 atoms, spin-polarised): from 10 s (24 k-points, light settings) to 29 s (36 k-points) on 4 vCPUs (AMD EPYC), summing to 82 s.", "PBEsol+U search for the lowest filling of the orbitals, 2 runs (22 atoms, 12 k-points, spin-polarised, light settings): 17 to 95 s each on 4 vCPUs (AMD EPYC).", "PBEsol+U relaxation, 2 runs (22 atoms, spin-polarised): 23 s (36 k-points, 7 steps) and 42 s (144 k-points, 2 steps) on 16 vCPUs (AMD EPYC).", "PBEsol+U single point with band energies, 2 runs (22 atoms, 144 k-points, spin-polarised): 40 s (bands at 81 k-points) and 49 s (bands at 148 k-points) on 16 vCPUs (AMD EPYC).", "PBEsol+U DFPT permittivity and Born charges with their ground state (22 atoms, 96 k-points, 384-point k-mesh for the field's response in a reduced basis, spin-polarised): 8.5 min on 32 vCPUs (AMD EPYC).", "phono3py and FourPhonon, phonon Boltzmann transport with three-phonon scattering and randomly sampled four-phonon processes, after a fit of force constants to given forces (22 atoms, 250 three-phonon q-points): 6.2 min on 16 vCPUs (AMD EPYC).", "Together these used 231 vCPU-hours."]}}